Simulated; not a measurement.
{"formula": "NbVS4", "space_group": "Cmm2", "property": "altermagnetism and spin splitting", "method": {"name": "r²SCAN+rVV10", "program": "dft", "known_error": "Its classing of a given order agreed with a second analysis for all 137 antiferromagnets in our tests, so it is as sure as the calculated order and structure."}, "notes": ["The remaining notes are on the crystal's structure and ground state.", "Without a U, the gap in r²SCAN+rVV10 of a compound with moments on an open d shell can be several times too narrow.", "r²SCAN+rVV10 can choose the wrong magnetic order, or give one to a crystal that really has none."], "caution": "The crystal's structure or ground state is in some doubt; see the notes after the results.", "values": {"is_altermagnet": false, "largest_spin_moment_within_a_sphere_μB": 1.14}, "structure": {"cell": {"a": 3.28, "b": 12.338, "c": 5.639}, "sites": [["Nb", "2a", 0, 0, 0], ["V", "2b", 0, 0.5, 0.5026], ["S", "4e", 0, 0.1222, 0.6604], ["S", "4e", 0, 0.3754, 0.1777]], "relaxed_in": "r²SCAN+rVV10", "starting_structure": "a calculated one from the Open Quantum Materials Database"}, "ground_state": {"method": "r²SCAN+rVV10", "program": "dft", "energy_above_hull_meV_per_atom": 43, "magnetic_order": "antiferromagnetic"}, "notes_on_the_results": {"notes": ["In the calculated order, spins are parallel out to 3.28 Å, and opposed in all of the V–V pairs at 5.64 Å and in all at 6.38 Å. The real crystal's pattern can be another.", "It isn't an altermagnet, since a translation takes one spin's atoms to the other's, which makes the two spins' bands the same at every k-point. None of the orders that were searched is one.", "The remaining notes are on the crystal's structure and ground state.", "The crystal's relaxation moved far from the starting structure."]}}